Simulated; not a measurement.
{"film": "amorphous In₂O₃", "defect": "an oxygen vacancy", "method": "Plane-wave PAW DFT in VASP 6.6.1, with the potentials In_d, Ga_d_GW, Zn, O and H, at 450 eV, in a periodic amorphous cell of about 72 metal atoms, made self-consistent at the one k-point (¼, ¼, ¼). Each run begins with a rough one in PBEsol, which in a charged cell gives a BRMIX warning, as it starts from neutral atoms. Every run is a single point at a structure that r²SCAN relaxed in our DFT code, in a cell that a learned potential had quenched. A defect's structure is a minimum from a search about one site. It needn't be the lowest there, nor its charge the stable one. The cell has one defect for about 100 O, and a uniform background cancels any charge. Its O are matched to the perfect film's by the least movement, which also names any vacant site, and a distance from the defect is from the nearest of that site and its H. r²SCAN and LAK are meta-GGAs, and HSE06 is a screened hybrid. A shift is a core electron's binding energy, as XPS sees it, less its element's mean in the perfect cell. An initial-state shift has no hole, and is that of the depth of r²SCAN's 1s level, for the metals too. A shift with the hole comes from the cost in total energy of taking an electron from one atom's O 1s, In 3d, Ga 2p or Zn 2p shell and out of the cell, while the valence electrons relax, without spin, and the atoms and the other core electrons are held. That cost less the 1s level's depth is set against its mean over eight O, or two atoms of that metal, drawn at random from the perfect cell, and the difference is added to the initial-state shift. A defect's cell is aligned with the perfect one on the levels of the half of the atoms that lie furthest from the defect. The atoms described are any hydroxyl's O, the nearest metal to any H on metal and, where electrons are trapped, the nearby metal or pair of metals whose spheres gain most s electrons in r²SCAN. Beside an H, those must also match the metals that hold the electrons in our DFT code. If that leaves no O or no metal, the most changed one is added, which is that within 4 Å whose 1s level the defect moves most, up or down. In, Ga and Zn count as bonded to O within 2.65, 2.35 and 2.5 Å, and to H within 2.45, 2.2 and 2.25, and H to O within 1.3.", "film's_making": "The film is modelled by 7 cubic, periodic and stoichiometric cells of 180 atoms, with no surface and no hydrogen of their own. A learned potential cooled each from a melt, at 30 K/ps from 1,900 to 700 K, at no pressure. Most compositions were cooled more slowly, but those like this one then tend to crystallise. 5 more of this film's cells were dropped for beginning to crystallise. r²SCAN relaxed the cells to zero pressure, though a cube keeps a shear stress of about 1 GPa, and aged them: it put a vacancy (neutral, and +2) or a proton at each O, or a hydride beside each metal atom, relaxed, undid that and relaxed again, and kept any form that was over 0.04 eV lower with no O–O or metal–metal bond. A wider search can still find lower ones. A sputtered or ALD film isn't made so, and its structure may differ.", "known_errors": "An initial-state shift can have the wrong sign beside a defect: in our first 450 or so defects, r²SCAN's hole added 0.4 to 1.0 eV at a hydroxyl, and took 0.3 to 1.0 eV from a metal with trapped electrons, 0.2 ± 0.1 from a hydride's metal and 0.1 ± 0.2 from an O beside a vacancy. Beside a charged defect that was alone, with no free carriers, the shifts would be roughly 0.2 eV higher for each positive charge and lower for each negative one, which can be 100% of them, and that isn't added. The few drawn atoms leave the zero of the shifts with a hole unsure by about 0.04 eV, or 8% of a shift of 0.5 eV. In five defects' cells, a cutoff of 600 eV or four k-points moved r²SCAN's shifts by at most 0.01 eV, or 2% of their mean size. Between gases, such shifts were within about 5% of those of PySCF with all electrons, though each metal had only two or three gases. No larger cell was tried, and no second code has repeated a film.", "lab_check": "Against hydroxyls' measured O 1s shifts in eight crystalline hydroxides and oxyhydroxides, r²SCAN's were 14% (0.16 eV) off on average, mostly too small, which passes our bar of 25%. LAK's and HSE06's were 12% off. In amorphous InGaZnO₄, ZnGa₂O₄ and ZnAl₂O₄, seven separations of O 1s from a metal's line, less the same in that metal's own oxide, were 92% (0.23 eV) off in r²SCAN, which misses that bar, though the sources themselves scatter by 0.1 to 0.3 eV. The shifts of metal–metal bonds in GaSe and InSe had the right sign and were 33% too small, but are too few for a test. No shift at a vacancy or a hydride was checked.", "series": "XPS shifts: oxygen vacancies in amorphous In₂O₃", "cell": {"name": "cell 2, site 161", "atoms_with_no_defect": "In72 O108", "side_Å": 13.55, "film's_density_g/cm³": 6.77}, "charge": "+2", "metals_about_the_vacant_site_in_the_perfect_film": "In4", "atoms_within_4_Å_of_the_defect_or_described_below,_by_their_numbers_in_this_cell,_xyz_in_Å": "the vacant site: 0.00 0.00 0.00; O 135: -0.76 0.77 1.41; In 62: -1.88 -0.79 0.50; In 10: 1.26 0.69 1.65; O 162: 1.74 -1.38 1.57; O 73: -0.20 -2.32 -1.51; O 81: -0.76 -2.27 1.50; In 67: 0.85 -2.73 0.20; In 43: 0.81 1.28 -2.55; O 83: 2.00 -0.32 -2.27; O 106: -3.04 0.27 -0.92; O 171: 2.61 1.77 0.59; O 138: 0.77 3.14 -1.51; O 124: -1.11 1.08 -3.33; In 47: -1.50 2.60 2.45; O 97: -3.05 -2.47 -0.41", "atoms": [{"line": "O 1s of atom 73", "is": "the most changed O within 4 Å", "neighbours_(and_how_many_O_each_metal_has)": "In at 2.05 Å (5 O), In at 2.09 Å (5 O), In at 2.17 Å (5 O)", "from_the_defect_Å": 2.78, "in_the_perfect_film": "In at 2.04 Å (5 O), In at 2.05 Å (5 O), In at 2.14 Å (5 O)", "moved_from_there_Å": 0.27, "initial-state_shift_in_r²SCAN_eV": 0.62, "of_which_the_change_from_the_perfect_film_eV": 0.54, "shift_with_the_hole_eV": {"r²SCAN": 0.52, "LAK": 0.53, "HSE06": 0.57}}, {"line": "In 3d of atom 10", "is": "the most changed metal within 4 Å", "neighbours": "O at 2.02, 2.04, 2.08 and 2.14 Å; nearest metal In at 3.33 Å", "from_the_defect_Å": 2.19, "in_the_perfect_film": "O at 2.07, 2.15, 2.17, 2.19, 2.28 and 2.40 Å; nearest metal In at 3.21 Å", "moved_from_there_Å": 0.41, "initial-state_shift_in_r²SCAN_eV": 0.38, "of_which_the_change_from_the_perfect_film_eV": 0.55, "shift_with_the_hole_eV": {"r²SCAN": 0.36, "LAK": 0.35, "HSE06": 0.42}}], "other_atoms_within_4_Å": {"columns": "the atom (and its neighbours), its distance from the defect in Å, its initial-state shift in r²SCAN, and the change in that from the perfect film, in eV", "rows": ["O 135 (In3, was In4) 1.78 0.27 0.37", "In 62 (5 O, was 6 O) 2.10 0.34 0.19", "O 162 (In4) 2.72 0.62 0.48", "O 81 (In4) 2.83 0.41 0.22", "In 67 (5 O) 2.86 0.29 0.19", "In 43 (4 O) 2.96 0.44 0.08", "O 83 (In3) 3.04 0.07 0.13", "O 106 (In4) 3.18 0.22 -0.02", "O 171 (In3) 3.21 0.30 0.20", "O 138 (In4) 3.57 0.60 -0.19", "O 124 (In4) 3.67 0.32 -0.13", "In 47 (5 O) 3.88 0.20 -0.01", "O 97 (In4) 3.94 0.10 0.14"]}, "initial-state_shifts_in_r²SCAN_of_the_cell's_107_O": {"mean_change_from_the_perfect_film_of_the_10_within_4_Å_eV": 0.17, "greatest_eV": {"here": 0.9, "at_the_same_sites_in_the_perfect_film": 0.89}, "number_over_+0.8_eV": {"here": 1, "at_the_same_sites_in_the_perfect_film": 2}}, "rough_addition_to_the_shifts_beside_the_defect_if_it_were_alone,_with_no_background_or_free_carriers,_as_a_point_charge_in_the_film's_calculated_static_permittivity_eV": 0.31, "mean_seconds_for_one_hole_on_16_vCPUs,_with_the_last_two_starting_from_r²SCAN's_orbitals": {"the start in PBEsol": 296, "r²SCAN": 406, "LAK": 559, "HSE06": 2457}, "run_times": ["r²SCAN ground state, with core levels and field gradients, in VASP, 2 runs (179 to 180 atoms): 585 to 587 s each on 16 vCPUs (AMD EPYC, Intel Xeon).", "single points with a core hole in r²SCAN, then LAK, then HSE06, in VASP, 2 runs (179 atoms): 2,608 to 4,832 s each on 16 vCPUs (AMD EPYC, Intel Xeon).", "LAK ground state, with core levels and field gradients, in VASP (179 atoms): 811 s on 16 vCPUs (AMD EPYC).", "HSE06 ground state, with core levels and field gradients, in VASP (179 atoms): 7,158 s on 16 vCPUs (AMD EPYC)."]}